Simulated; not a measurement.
{"formula": "TiGa3", "space_group": "I4/mmm", "property": "optical response and colour of a metal", "method": {"name": "r²SCAN", "program": "dft", "known_error": "In our tests on 21 metals, its reflectance near 633 nm missed the measured one by 4 percentage points in the median, but by 19 to 28 in copper, TiN and AuAl₂, and in an earlier test by 38 in VN."}, "notes": ["The spectrum is that of independent particles, without local fields or spin–orbit coupling. The free electrons' damping isn't calculated, but taken as 0.1 eV. The transitions between bands are smeared by 0.1 eV, and their lifetimes, which would smooth peaks and dips, are left out.", "A reflectance is a flat surface's at normal incidence, and the colour is that of its mirror reflection in daylight. They and ε are means over polarisations. The film is free-standing and has that mean ε, and the sunlight is AM1.5G. The sphere is far smaller than the wavelength, and a value for a range is a mean over photon energy. The dip is the lowest clear local minimum from 390 to 750 nm, and its place is only rough.", "The lowest plasmon is taken as the first energy at which ε₁ rises through zero with an ε₂ under 2, or under 5 if that zero is sharp. The strongest peak of energy loss can lie far higher. Over 8 eV ε₁ often grazes zero, so the plasmon can be many eV wide, and another zero could have counted. Its energy hasn't been tested against measurement."], "structure": {"cell": {"a": 3.761, "c": 8.733}, "sites": [["Ti", "2a", 0, 0, 0], ["Ga", "2b", 0, 0, 0.5], ["Ga", "4d", 0, 0.5, 0.25]], "relaxed_in": "r²SCAN", "starting_structure": "a measured one from the Crystallography Open Database"}, "values": {"unscreened_plasma_energy_of_free_electrons_eV": 4.82, "least_unscreened_plasma_energy_over_polarisations_eV": 4.49, "polarisation_of_plasmon_and_onset": "none, as they are those of the mean ε", "lowest_plasmon_eV": 15.35, "interband_onset_eV": null, "reflectance_percent": {"450 nm": 59, "550 nm": 54, "633 nm": 51, "650 nm": 50}, "permittivity_at_633_nm": {"ε1": 18, "ε2": 21}, "dip_in_reflectance": {"wavelength_nm": 390, "reflectance_percent": 53}, "interband_ε2": {"0.5 eV": 19, "0.75 eV": 18, "1 eV": 12, "1.25 eV": 15, "1.5 eV": 21, "2 eV": 22, "3 eV": 24, "5 eV": 14}, "colour_CIELAB": {"L*": 78, "a*": -1, "b*": -4, "C*": 4}, "sunlight_absorbed_by_an_opaque_piece_percent": 46, "daylight_through_a_10_nm_film_percent": 15, "width_of_hyperbolic_range_eV": 0.0, "absorption_of_a_small_sphere_in_water_um2_per_um3": {"400 to 700 nm": 7.4, "700 to 1350 nm": 4.5}, "mean_interband_ε2_from_800_to_2500_nm": 16}, "ground_state": {"method": "r²SCAN", "program": "dft", "energy_above_hull_meV_per_atom": 0, "magnetic_order": "none"}, "notes_on_the_results": {"notes": ["The free electrons' plasma energy is 4.82 eV (5.0 across c and 4.5 along c). The mean ε₁ first rises through zero at 0.97 eV, but with an ε₂ of 15 that is too damped to count as a plasmon. The lowest zero that is sharp, or has little loss, is the plasmon at 15.35 eV.", "Up to 8 eV, the mean ε₂ of the transitions between bands has local peaks of 33 at 2.6 eV and 28 at 3.5 eV. It is already over 1 at 0.3 eV, the lowest energy that is looked at, so no onset is given. A clear window, in which it stays under 1 just above the plasmon, is looked for only where the plasmon lies under 5 eV.", "At 633 nm, depending on the polarisation, it reflects 49% across c and 53% along c, a contrast of 4 points.", "Between 0.5 and 5 eV, a small sphere of it in water absorbs with its most prominent peak at 0.97 eV, where its cross-section for each volume is 6.1 μm² per μm³ and ε is −2.2 + 17i for the polarisation that absorbs most. By 5 eV that cross-section has risen further, to 31. The sphere's plasmon needs ε₁ near −3.5 and a small ε₂.", "From 3.45 eV to 4.13 eV, ε₁ is negative for one polarisation and positive for another, and that is the widest of several such stretches. But to count as hyperbolic it has to be larger in size than ε₂ in both, and no such range is 0.05 eV wide. Within that stretch it comes nearest at 3.86 eV, where ε is −8.0 + 26i across c and 8.9 + 28i along c."]}, "run_times": {"this_property": ["r²SCAN single point with independent-particle optics (4 atoms, 972 k-points, 25 empty bands): 3.2 min on 4 vCPUs (AMD EPYC)."]}}